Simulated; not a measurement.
{"formula": "Ti2Fe2Ir2InGa", "space_group": "P-4m2", "property": "electric field gradients and quadrupole couplings", "method": {"name": "r²SCAN", "program": "dft", "known_error": "These runs use the DFT code's usual PAW data, as the ground state did."}, "notes": ["The gradients are for atoms at rest. Vzz is the tensor's principal value of largest size. A coupling is the size of eQVzz/h, for the isotope's tabulated quadrupole moment Q (Stone, IAEA, INDC(NDS)-0833, 2021). A site's number counts its element's sites in the structure's order.", "Spin–orbit coupling is left out, which can move the gradients at and beside Ir and In. In our tests it moved some heavy elements' by next to nothing, and Bi's in Bi₂Se₃ by over half.", "The gradients are those of the magnetic state, whose order, uneven filling of the orbitals or slight distortion can give a site a gradient or an asymmetry that the structure's symmetry forbids. Where it makes a site's atoms differ, the largest is given. An NQR line leaves out the hyperfine field of that order, which would split it.", "The remaining notes are on the crystal's structure and ground state.", "r²SCAN puts the magnetic metals Cr, Fe and Co too low in energy beside many of their compounds, so one that has been made can seem unstable, most of all where that element is among its competing phases.", "r²SCAN can give a metal moments that are too large, or that the real one lacks, and can choose the wrong order."], "caution": "Some of these results are doubtful; see the notes after them.", "structure": {"cell": {"a": 4.373, "c": 6.115}, "sites": [["Ti", "1a", 0, 0, 0], ["Ti", "1c", 0.5, 0.5, 0.5], ["Fe", "2g", 0, 0.5, 0.262], ["Ir", "2g", 0, 0.5, 0.7324], ["In", "1b", 0.5, 0.5, 0], ["Ga", "1d", 0, 0, 0.5]], "relaxed_in": "r²SCAN", "starting_structure": "a calculated one from the Open Quantum Materials Database"}, "values": {"sites": {"Ti1": {"Vzz_1e21_V_per_m2": 0.21, "asymmetry": 0.0, "isotope": "49Ti", "quadrupole_coupling_size_MHz": 1.26, "highest_NQR_line_MHz": 0.269}, "Ti2": {"Vzz_1e21_V_per_m2": 1.28, "asymmetry": 0.0, "isotope": "49Ti", "quadrupole_coupling_size_MHz": 7.63, "highest_NQR_line_MHz": 1.64}, "Fe": {"Vzz_1e21_V_per_m2": -5.16, "asymmetry": 0.13}, "Ir": {"Vzz_1e21_V_per_m2": -1.56, "asymmetry": 0.54, "Vzz_axis": "at right angles to c", "isotope": "191Ir", "quadrupole_coupling_size_MHz": 30.7, "highest_NQR_line_MHz": 16.1}, "In": {"Vzz_1e21_V_per_m2": 0.97, "asymmetry": 0.0, "isotope": "115In", "quadrupole_coupling_size_MHz": 18.1, "highest_NQR_line_MHz": 3.02}, "Ga": {"Vzz_1e21_V_per_m2": 0.0}}}, "ground_state": {"method": "r²SCAN", "program": "dft", "energy_above_hull_meV_per_atom": 97, "magnetic_order": "antiferromagnetic"}, "notes_on_the_results": {"notes": ["By Löwdin's projections in the DFT code, Ir's d orbitals hold 8.09 electrons, and dxy + dx²−y² − (dxz + dyz)/2 − dz² is −0.01, with z along the axis of Vzz. These counts move charge from anions to cations, so they compare only between sites with like neighbours, and to about 0.03 electron. A positive imbalance makes Vzz more positive, but uneven p orbitals, which aren't counted, often outweigh it.", "At Ga, Vzz is under 0.005 in size, and is counted as zero.", "The gradient at Ir is less sure than the known error says.", "At Ti1, Ti2, Fe and In, a coarser mesh of k-points may change the gradient by up to a quarter, or by 0.04 × 10²¹ V/m² where it is small."]}, "run_times": {"this_property": ["r²SCAN single point with electric field gradients (8 atoms, 3,380 k-points, spin-polarised): 1.9 min on 16 vCPUs (Intel Xeon).", "r²SCAN single point with electric field gradients on a coarser k-mesh as a check (8 atoms, 1,694 k-points, spin-polarised): 4.3 min on 4 vCPUs (Intel Xeon).", "r²SCAN single point (8 atoms, 720 k-points, spin-polarised): 72 s on 16 vCPUs (AMD EPYC).", "Together these used 68 vCPU-minutes."]}}